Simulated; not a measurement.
{"formula": "ScHfAg2Sn2", "space_group": "P3m1", "property": "orbital make-up of the electronic states", "method": {"name": "r²SCAN, with Löwdin's projections of the states", "program": "our DFT code", "known_error": "In our tests on 61 crystals, our DFT code and VASP agreed within 0.05 eV on a centre and 1 point on a share nine times in ten, but another choice of orbitals often changes a share by 10 to 60% of itself, and typically moves a centre by 0.1 eV, or by 0.3 for an early metal's d and 0.7 for a metal's p."}, "notes": ["Our DFT code projects the states on free atoms' orbitals, made orthogonal by Löwdin's method, and our own script averages over energy, so counts and shares are approximate.", "A shell's centre is the mean energy of the middle 80% of its filled states, over all its element's atoms, and its marks are the means around their 10% and 90% points. Its count includes its share of the bonds, so a formally empty shell has one too.", "Energies are from the Fermi level, and states are counted down to −12 eV, or −17 for Sc 3d, Hf 5d, Sn 5s and Sn 5p. A shell may have gaps between its marks, so its centre is a mean and needn't be a level. Weight in a distant band can pull a mark far out, and the centre too.", "Densities of states are of both spins, and are converged to about 5%, except beside narrow peaks and in dips. Those at the Fermi level are averaged over about 0.1 eV, so beside a steep edge they take in its tail.", "The rest of the states lies in shells that aren't named, such as most elements' outer s, or in no orbital, as between the atoms. Most metals' empty p shells aren't projected on, so their neighbours' counts and shares take in part of that weight.", "The d shell of Sc is wide enough to take in part of the neighbours' states, so its weight in the filled states and at the Fermi level can be too high.", "These states are calculated without spin–orbit coupling, which would split Hf 5d and Sn 5p."], "structure": {"cell": {"a": 4.643, "c": 6.712}, "sites": [["Sc", "1a", 0, 0, 0], ["Hf", "1a", 0, 0, 0.4994], ["Ag", "1b", "1/3", "2/3", 0.1915], ["Ag", "1c", "2/3", "1/3", 0.6844], ["Sn", "1b", "1/3", "2/3", 0.7643], ["Sn", "1c", "2/3", "1/3", 0.2641]], "relaxed_in": "r²SCAN", "starting_structure": "a calculated one from the Open Quantum Materials Database"}, "values": {"filled_shells": {"Sc 3d": {"electrons_per_atom": 1.9, "centre_eV": -1.94, "lower_mark_eV": -6.0, "upper_mark_eV": -0.3}, "Hf 5d": {"electrons_per_atom": 3.1, "centre_eV": -2.38, "lower_mark_eV": -6.8, "upper_mark_eV": -0.5}, "Ag 4d": {"electrons_per_atom": 9.7, "centre_eV": -5.91, "lower_mark_eV": -6.5, "upper_mark_eV": -4.7}, "Sn 5s": {"electrons_per_atom": 1.4, "centre_eV": -8.34, "lower_mark_eV": -9.7, "upper_mark_eV": -3.8}, "Sn 5p": {"electrons_per_atom": 3.3, "centre_eV": -3.23, "lower_mark_eV": -6.3, "upper_mark_eV": -1.1}}, "states_at_the_fermi_level_per_eV_per_atom": 0.38, "mean_states_per_eV_per_atom_in_ranges_from_the_fermi_level": {"−1.5 to 0 eV": 0.43, "−0.3 to 0 eV": 0.35, "0 to 0.3 eV": 0.4, "0 to 1.5 eV": 0.67}, "shares_at_the_fermi_level_percent": {"Hf 5d": 40, "Sc 3d": 32, "Sn 5p": 14, "Ag 4d": 5, "Sn 5s": 1, "the rest": 8}, "states_at_the_fermi_level_per_eV_per_atom_of_its_element": {"Sc 3d": 0.73, "Hf 5d": 0.9, "Ag 4d": 0.056, "Sn 5s": 0.013, "Sn 5p": 0.15}}, "ground_state": {"method": "r²SCAN", "program": "our DFT code", "energy_above_hull_meV_per_atom": 78, "magnetic_order": "none"}, "notes_on_the_results": {"notes": ["Within 1.5 eV of the Fermi level the density of states, per eV and atom and averaged over about 0.1 eV, is highest (1.27) at +1.15 eV. Within 1.5 eV of the Fermi level it is lowest (0.20) at −0.55 eV."]}, "run_times": {"this_property": ["Our DFT code, r²SCAN single point with density of states (6 atoms, 486 k-points, 2,560-point k-mesh for the density of states): 24 s on 16 vCPUs (AMD EPYC)."]}}